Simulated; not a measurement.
{"formula": "CaMnTeO6", "space_group": "P312", "property": "quasiparticle band gap", "method": {"name": "G₀W₀ from r²SCAN, without phonons or spin–orbit coupling, but for the values that name the coupling", "program": "VASP 6.6.1", "known_error": "In our tests on 16 magnetic insulators of 3d metals, G₀W₀ from r²SCAN missed the measured gap, mostly an optical one, by 0.35 eV on average and by 1.1 at worst, and was usually too narrow."}, "notes": ["The d orbitals of Mn are filled as in the ground state, but neither r²SCAN nor G₀W₀ has a U.", "Whether the gap is direct is judged in the zone of the magnetic cell, which is 4 times as large as the crystal's primitive cell and folds its bands.", "Excitations within a partly filled d shell can absorb light far below this gap.", "VASP gives the quasiparticle levels, in the ground state's magnetic order, and our own scripts extrapolate them in k-points and basis and interpolate them between k-points.", "The remaining notes are on the crystal's structure and ground state.", "r²SCAN+U can choose the wrong magnetic order, or give one to a crystal that really has none."], "structure": {"cell": {"a": 5.051, "c": 5.057}, "sites": [["Ca", "1a", 0, 0, 0], ["Mn", "1d", "1/3", "2/3", 0.5], ["Te", "1f", "2/3", "1/3", 0.5], ["O", "6l", 0.0031, 0.3732, 0.7099]], "relaxed_in": "r²SCAN+U (U = 1.7 eV on Mn)", "starting_structure": "a calculated one, made by putting other elements into a structure from the Materials Project or the Crystallography Open Database and relaxing it with the learned potential PET-OMat"}, "values": {"band_gap_eV": 4.41, "gap_type": "indirect, but nearly direct", "least_direct_gap_eV": 4.49, "numerical_error_eV": 0.19, "band_gap_with_spin_orbit_eV": 4.4, "band_gap_in_r²SCAN_eV": 2.86, "quasiparticle_weight_at_valence_top": 0.72, "quasiparticle_weight_at_conduction_bottom": 0.72}, "ground_state": {"method": "r²SCAN+U", "program": "our DFT code", "energy_above_hull_meV_per_atom": 0, "band_gap_eV": 2.98, "band_gap_with_spin_orbit_eV": 2.98, "magnetic_order": "antiferromagnetic"}, "notes_on_the_results": {"notes": ["By their charge within the atoms' spheres, the states at the top are 54% O p and 31% Mn d, and those at the bottom 61% Mn d and 21% O p. In these runs r²SCAN's own gap is 2.86 eV, and these two states lie 2.93 eV apart in it. The electrons' permittivity ε∞, in the RPA on r²SCAN's orbitals, is 3.9 on the finest mesh. The quasiparticles' weights Z are 0.72 at the top and 0.72 at the bottom.", "Convergence: meshes of 2 and 8 k-points, with the screening and the empty bands cut off at 100 eV, put the two edge states 4.63 eV apart. Extrapolating the mesh changes that by 0.00 eV, and extrapolating the basis by −0.21 eV. These steps are numerical, and only their sum is G₀W₀'s gap. The basis's effect was found on a coarse mesh, in the chemical cell with parallel spins, with cutoffs of up to 400 eV, and carried to these states by a fit on their orbitals. The gap's numerical error is about ±0.19 eV, mostly from the basis.", "With spin–orbit coupling and the spins along c, the gap is 4.40 eV. The shifts are those of like states in PBEsol+U, at the edges' k-points and others near them in energy. They are found in a fixed potential, so any reordering of the d orbitals is left out. Self-consistent r²SCAN+U was tried first, but didn't finish, or didn't reach this state or find its like levels."]}, "run_times": {"this_property": ["VASP, G₀W₀@r²SCAN quasiparticle energies with ground states in r²SCAN+U and r²SCAN, 3 runs (spin-polarised): from 91 s (9 atoms, 3 k-points, 304 bands, 100 eV screening cutoff) to 26 min (36 atoms, 2 k-points, 1,184 bands, 100 eV screening cutoff) on 16 vCPUs (AMD EPYC), summing to 36 min.", "VASP, G₀W₀@r²SCAN quasiparticle energies with ground states in r²SCAN+U and r²SCAN, 2 runs (spin-polarised): 20 min (9 atoms, 3 k-points, 2,080 bands, 400 eV screening cutoff) and 91 min (36 atoms, 2×2×2 k-mesh, 1,184 bands, 100 eV screening cutoff) on 32 vCPUs (AMD EPYC).", "VASP, r²SCAN+U band energies with and without spin–orbit coupling, including ground states in r²SCAN+U and r²SCAN, with its SCF unconverged (36 atoms, 1 k-point, spin-polarised): 1.7 h on 16 vCPUs (AMD EPYC).", "VASP, PBEsol+U band energies with and without spin–orbit coupling, including ground states in r²SCAN+U, r²SCAN and PBEsol+U (36 atoms, 1 k-point, spin-polarised): 19 min on 16 vCPUs (Intel Xeon).", "Together these used 101 vCPU-hours."]}}